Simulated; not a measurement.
{"formula": "AlMo4S8", "space_group": "R3m", "property": "magnetic ground state among collinear orders", "method": {"name": "r²SCAN", "program": "dft", "known_error": "On insulators without a U in our tests, it told rightly whether a magnet has a net moment or is an antiferromagnet in 124 of 135, missed measured ordered moments by 0.4 μB on average, and gave an order to 9 of 22 that really have none. Its competing phases and elements may have used one too. Put on one zero, their energies agreed within 0.13 meV per atom in nine of ten, but about one magnetic run in fifty ended in another state."}, "notes": ["The moments are spins alone, and a site's is that within a sphere whose radius is about 0.4 of its atom's shortest bond.", "A label such as Mo1 counts that element's sites, in the structure's order."], "caution": "Some of these results are doubtful; see the notes after them.", "values": {"magnetic_order": "ferromagnetic", "kind_of_order_is_decided_in_this_method": false, "net_moment_μB_per_formula_unit": 1.0, "magnetisation_T": 0.05, "site_moments_μB": {"Mo1": 0.18, "Mo2": 0.17}, "list_of_orders": [{"order": "parallel spins", "energy_meV_per_magnetic_atom": 0}, {"order": "spins opposed in none of the Mo2–Mo2 pairs at 4.09 Å and all of the Mo1–Mo2 pairs at 4.13 Å", "energy_meV_per_magnetic_atom": 0.8}, {"order": "spins opposed in 2/3 of the Mo2–Mo2 pairs at 4.09 Å and 1/3 of the Mo1–Mo2 pairs at 4.13 Å", "energy_meV_per_magnetic_atom": 0.8}]}, "structure": {"cell": {"a": 6.96, "c": 16.756}, "sites": [["Al", "3a", 0, 0, 0], ["Mo", "3a", 0, 0, 0.403], ["Mo", "9b", 0.1959, 0.8041, 0.2011], ["S", "3a", 0, 0, 0.1354], ["S", "3a", 0, 0, 0.6322], ["S", "9b", 0.179, 0.821, 0.9575], ["S", "9b", 0.1793, 0.8207, 0.4582]], "relaxed_in": "r²SCAN", "starting_structure": "a measured one from the Crystallography Open Database"}, "ground_state": {"method": "r²SCAN", "program": "dft", "energy_above_hull_meV_per_atom": 0}, "notes_on_the_results": {"notes": ["By their coarse meshes of k-points, the list's energies can be several meV off.", "The magnetic order is undecided, since the lowest states are too close to rank with confidence. One of them has opposed spins and no net moment, and the values are for another.", "This is the lowest state found from ten collinear starts. The list's distances and energies, per Mo, are from rougher runs with fewer k-points, on the structure relaxed from parallel spins. With the full k-points, and relaxed only where that promised a gain, the best other state lies 0.8 meV per Mo higher. The gap depends on the order: in r²SCAN and on the same k-points, another state, with opposed spins and no net moment, has a gap that is 0.11 eV wider. The list leaves out further states, from +1.0 up.", "In r²SCAN, a gap as narrow as this crystal's is often half the real one, or less."]}}